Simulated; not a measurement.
{"series": "Cr through sheets with O in place of one chalcogen of the upper face", "what_changes": "the sheet", "about": "These values are gathered from the members' own records, and the series may have further members that aren't given here. A pair of members is compared in the methods that have both. The methods disagree on it if two put it in opposite orders, each by more than any stated margin, and it's otherwise too close to tell if one is within that margin. Signs are counted likewise. A percentage is null where the mean size is within the margin. Agreement between methods doesn't show that they're right.", "quantities": [{"quantity": "the barrier for one neutral atom to pass through, from where it lands on the upper face (0 where it falls into the opening; a low one can hide a deep trap, as it leaves out the energy to get away), in eV", "methods_and_checks": ["Plane-wave PAW DFT in our DFT code, on a neutral, free-standing sheet. r²SCAN+rVV10 (in TaS₂ and NbS₂, rev-vdW-DF2) relaxed the minima and paths, which the learned potential PET-MAD-S 1.6 proposed, and the other functionals are single points at its structures. The barriers are unchecked, as we found no measured one for a metal's passage through a known opening. Against related measurements, mostly on supported sheets or bulk crystals, r²SCAN+rVV10 missed two of our marks. Taking a top under the free atom's energy plus 0.3 eV as passable, it gave 4 of 5 reported outcomes (3 of them inferred with DFT's help), but not the only one that was blocked, Au at bilayer silica. For K on graphene it gave a binding 46% (0.46 eV) stronger, and a height just over 7% lower, than those on graphite, against marks of 25% and 7%. It met our marks on 6 bond lengths in graphene's holes (1.2% off on average; 4 are EXAFS fits of N-doped carbon powders) and on adatoms' sites and magnetism (5 of 6 right, but not Co's site). The search can miss a lower path or minimum. A second one, with other random starts and twice the effort, moved 5 of 58 random cases' barriers by over 0.1 eV: one down by 0.4 eV (53%), and four up by 8 to 14%. Another learned potential led DFT to a barrier over 0.1 eV lower in 2 of 27 (by 4 to 5%), and to such a deeper minimum in 1 of 28 (by 7% of its binding). Cells about twice as large moved 10 barriers by 0.05 eV on average (1.5% of their mean, but 45% of the smallest), and their binding energies by up to 7%, though the cases that depend most on the k-mesh weren't among them. In 4 cases VASP, on the same structures, differed by up to 0.02 eV in the barrier (at most 8%) and up to 0.13 eV in the binding energy (29% of that one)."], "members": [{"member": "monolayer 1H-MoSe₂", "note": "In r²SCAN+rVV10 the cell's moment is 6 μB at the upper landing and 2 at the top, so the barrier assumes that the spin changes freely on the way.", "r²SCAN+rVV10": 2.15, "HSE06+rVV10": 2.24, "rev-vdW-DF2": 1.44, "RPBE": 1.85}, {"member": "monolayer 1H-MoS₂", "note": "In r²SCAN+rVV10 the cell's moment is 6 μB at the upper landing and 0 at the top, so the barrier assumes that the spin changes freely on the way. The path crosses the sheet about 3.6 Å from the defect's middle, and so beside the opening.", "r²SCAN+rVV10": 3.21, "HSE06+rVV10": 3.61, "rev-vdW-DF2": 2.35, "RPBE": 2.66}, {"member": "monolayer 1H-MoTe₂", "note": "A trap lies on the path, out of which the atom has to climb about 1.6 eV in r²SCAN+rVV10, more than the barrier from above. In r²SCAN+rVV10 the cell's moment is 6 μB at the upper landing and 4 at the top, so the barrier assumes that the spin changes freely on the way.", "r²SCAN+rVV10": 1.35, "HSE06+rVV10": 1.6, "rev-vdW-DF2": 1.1, "RPBE": 1.07}, {"member": "monolayer 1H-TaS₂", "rev-vdW-DF2": 2.68, "r²SCAN+rVV10": 3.19, "RPBE": 2.75}, {"member": "monolayer 1H-WSe₂", "note": "In r²SCAN+rVV10 the cell's moment is 6 μB at the upper landing and 0 at the top, so the barrier assumes that the spin changes freely on the way.", "r²SCAN+rVV10": 2.43, "HSE06+rVV10": 2.96, "rev-vdW-DF2": 1.71, "RPBE": 2.0}, {"member": "monolayer 1H-WS₂", "note": "In r²SCAN+rVV10 the cell's moment is 6 μB at the upper landing and 0 at the top, so the barrier assumes that the spin changes freely on the way. The path crosses the sheet about 3.6 Å from the defect's middle, and so beside the opening.", "r²SCAN+rVV10": 3.6, "HSE06+rVV10": 4.22, "rev-vdW-DF2": 2.73, "RPBE": 3.19}], "agreement": {"margin": 0.1, "all methods": {"on_each_member's_sign": {"agree": 6, "disagree": 0}, "on_each_pair's_order": {"agree": 13, "disagree": 0, "too_close_to_tell": 2}}, "rev-vdW-DF2 against r²SCAN+rVV10": {"on_each_member's_sign": {"agree": 6, "disagree": 0}, "on_each_pair's_order": {"agree": 13, "disagree": 0, "too_close_to_tell": 2}, "mean_difference": -0.653, "mean_absolute_difference_as_percent_of_the_mean_size": 24.6, "mean_absolute_difference_in_changes_between_members_as_percent_of_their_mean_size": 27.4}, "RPBE against r²SCAN+rVV10": {"on_each_member's_sign": {"agree": 6, "disagree": 0}, "on_each_pair's_order": {"agree": 14, "disagree": 0, "too_close_to_tell": 1}, "mean_difference": -0.402, "mean_absolute_difference_as_percent_of_the_mean_size": 15.1, "mean_absolute_difference_in_changes_between_members_as_percent_of_their_mean_size": 11.8}, "HSE06+rVV10 against r²SCAN+rVV10": {"on_each_member's_sign": {"agree": 5, "disagree": 0}, "on_each_pair's_order": {"agree": 10, "disagree": 0}, "mean_difference": 0.378, "mean_absolute_difference_as_percent_of_the_mean_size": 14.8, "mean_absolute_difference_in_changes_between_members_as_percent_of_their_mean_size": 24.1}}}, {"quantity": "the atom's binding energy in the deepest minimum that was found at the opening with the sheet's atoms in their places, from the free atom (positive where it binds), in eV", "methods_and_checks": ["Plane-wave PAW DFT in our DFT code, on a neutral, free-standing sheet. r²SCAN+rVV10 (in TaS₂ and NbS₂, rev-vdW-DF2) relaxed the minima and paths, which the learned potential PET-MAD-S 1.6 proposed, and the other functionals are single points at its structures. The barriers are unchecked, as we found no measured one for a metal's passage through a known opening. Against related measurements, mostly on supported sheets or bulk crystals, r²SCAN+rVV10 missed two of our marks. Taking a top under the free atom's energy plus 0.3 eV as passable, it gave 4 of 5 reported outcomes (3 of them inferred with DFT's help), but not the only one that was blocked, Au at bilayer silica. For K on graphene it gave a binding 46% (0.46 eV) stronger, and a height just over 7% lower, than those on graphite, against marks of 25% and 7%. It met our marks on 6 bond lengths in graphene's holes (1.2% off on average; 4 are EXAFS fits of N-doped carbon powders) and on adatoms' sites and magnetism (5 of 6 right, but not Co's site). The search can miss a lower path or minimum. A second one, with other random starts and twice the effort, moved 5 of 58 random cases' barriers by over 0.1 eV: one down by 0.4 eV (53%), and four up by 8 to 14%. Another learned potential led DFT to a barrier over 0.1 eV lower in 2 of 27 (by 4 to 5%), and to such a deeper minimum in 1 of 28 (by 7% of its binding). Cells about twice as large moved 10 barriers by 0.05 eV on average (1.5% of their mean, but 45% of the smallest), and their binding energies by up to 7%, though the cases that depend most on the k-mesh weren't among them. In 4 cases VASP, on the same structures, differed by up to 0.02 eV in the barrier (at most 8%) and up to 0.13 eV in the binding energy (29% of that one)."], "members": [{"member": "monolayer 1H-MoSe₂", "r²SCAN+rVV10": 1.44, "HSE06+rVV10": 1.25, "rev-vdW-DF2": 1.43, "RPBE": 0.81}, {"member": "monolayer 1H-MoS₂", "note": "The path crosses the sheet about 3.6 Å from the defect's middle, and so beside the opening.", "r²SCAN+rVV10": 1.53, "HSE06+rVV10": 1.48, "rev-vdW-DF2": 1.63, "RPBE": 0.93}, {"member": "monolayer 1H-MoTe₂", "r²SCAN+rVV10": 1.85, "HSE06+rVV10": 1.79, "rev-vdW-DF2": 2.01, "RPBE": 1.3}, {"member": "monolayer 1H-TaS₂", "rev-vdW-DF2": 3.75, "r²SCAN+rVV10": 3.36, "RPBE": 2.97}, {"member": "monolayer 1H-WSe₂", "r²SCAN+rVV10": 1.1, "HSE06+rVV10": 0.93, "rev-vdW-DF2": 1.1, "RPBE": 0.49}, {"member": "monolayer 1H-WS₂", "note": "The path crosses the sheet about 3.6 Å from the defect's middle, and so beside the opening.", "r²SCAN+rVV10": 1.11, "HSE06+rVV10": 0.89, "rev-vdW-DF2": 1.13, "RPBE": 0.52}], "agreement": {"margin": 0.1, "all methods": {"on_each_member's_sign": {"agree": 6, "disagree": 0}, "on_each_pair's_order": {"agree": 13, "disagree": 0, "too_close_to_tell": 2}}, "rev-vdW-DF2 against r²SCAN+rVV10": {"on_each_member's_sign": {"agree": 6, "disagree": 0}, "on_each_pair's_order": {"agree": 13, "disagree": 0, "too_close_to_tell": 2}, "mean_difference": 0.11, "mean_absolute_difference_as_percent_of_the_mean_size": 6.5, "mean_absolute_difference_in_changes_between_members_as_percent_of_their_mean_size": 18.8}, "RPBE against r²SCAN+rVV10": {"on_each_member's_sign": {"agree": 6, "disagree": 0}, "on_each_pair's_order": {"agree": 13, "disagree": 0, "too_close_to_tell": 2}, "mean_difference": -0.562, "mean_absolute_difference_as_percent_of_the_mean_size": 32.4, "mean_absolute_difference_in_changes_between_members_as_percent_of_their_mean_size": 10.2}, "HSE06+rVV10 against r²SCAN+rVV10": {"on_each_member's_sign": {"agree": 5, "disagree": 0}, "on_each_pair's_order": {"agree": 8, "disagree": 0, "too_close_to_tell": 2}, "mean_difference": -0.138, "mean_absolute_difference_as_percent_of_the_mean_size": 9.8, "mean_absolute_difference_in_changes_between_members_as_percent_of_their_mean_size": 24.5}}}]}